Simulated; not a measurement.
{"material": "amorphous SiO₂/largely crystalline HfO₂ with an oxide layer of 75% Sm and 25% Al", "family": "dipole layers between amorphous silica and largely crystalline hafnia", "design": {"dopant": "Sm", "codopant": "Al", "share": 25}, "added_cations_1e14_per_cm2": {"Al": 1.81, "Sm": 5.44}, "method": "Learned potentials made this structure. NEP89 quenched the two films, and PET-MAD relaxed them, and then, with every mass set to 25 u, melted the middle of the stack at 5000 K, held it at 3200 K for 4.5 ps, cooled it to 1400 K in 9 ps and then to 100 K, and relaxed it. r²SCAN in our DFT code at 500 eV (PAW, Γ point, dipole correction) then relaxed it for up to 12 steps, towards 0.12 eV/Å. Atoms tagged 0 stayed where the potentials put them, and those tagged 2 moved as one body. The undoped stacks' and crystalline oxides' values were calculated beforehand in our DFT code, with the same PAW files. A threshold shift is the vacuum step of a blank, which is the same stack with a layer of HfO₂, less this stack's. The learned potential is poor for open 4f shells, so it melted Y in place of Sm, and only the DFT relaxation tells the two apart. There Sm is trivalent, with its 4f electrons held in the core, so their levels are left out of the gap.", "check_against_measurements": "This method missed its check: for six elements, differences between mean shifts were 0.32 V off, where 0.25 was allowed and predicting no change gives 0.44. That supports a large change's direction, and not its size. The other quantities are unchecked. Measured with Al alone, in other stacks: +40 mV for each 10¹⁴/cm² (Suarez-Segovia et al., IEEE Electron Device Letters), and +0.12 V for 0.56 nm of its oxide (Zheng et al., IEEE Transactions on Electron Devices, 2022). No measured shift was compared for Sm.", "limits": "There is no silicon channel, gate metal or fixed charge, and the layer was put at the interface by hand. The potentials have no explicit long-range electrostatics. PET-MAD's energies favour large dipoles more than r²SCAN's do, so it probably exaggerates differences between layers. The slab's free faces can set its gap. The melt's height is fixed by an assumed volume for each oxide, which the added thickness mostly repeats.", "note": "This is one small glass. Its step scatters from glass to glass by 0.6 to 1.2 V, depending on the layer, so only the mean of many is a prediction. A state's shares are as our DFT code divides it among the atoms, and another division would give other shares.", "caution": "Some of these results are doubtful; see the notes after them.", "zero_of_the_shifts": "The blank only adds HfO₂ to HfO₂, which should shift nothing, yet its vacuum step lies 0.26 ± 0.05 V from that of the stack with no layer, for an unknown cause. So the zero of these shifts is unsure by about that much, and those from the blank were mostly more negative than the measured ones.", "threshold_shift_of_all_cells_V": {"mean": -0.41, "standard_error": 0.08, "cells": 128, "mean_from_the_stack_with_no_layer": -0.145}, "r2SCAN": {"vacuum_step_hafnia_less_silica_eV": -0.515, "slab_gap_eV": 4.097, "highest_filled_state_shares": {"O": 0.95, "Si": 0.0, "Hf": 0.04, "Al": 0.0, "Sm": 0.01}, "lowest_empty_state_shares": {"O": 0.62, "Si": 0.09, "Hf": 0.14, "Al": 0.01, "Sm": 0.14}, "threshold_shift_V": -0.219, "largest_force_left_eV_per_angstrom": 0.116, "dopants": {"Al": {"effective_coordination_number": 3.95, "oxygen_bond_angstrom": 1.761, "share_of_its_oxygens_on_Si": 0.62, "share_of_its_oxygens_on_Hf": 0.38}, "Sm": {"effective_coordination_number": 5.95, "oxygen_bond_angstrom": 2.329, "share_of_its_oxygens_on_Si": 0.26, "share_of_its_oxygens_on_Hf": 0.74}}, "Si_O_Si_bridges": 40, "oxygens_on_one_Si": 16, "O_O_bonds": 0}, "structure_from_the_learned_potentials": {"cell_angstrom": [10.5, 10.5, 29.0], "elements": "O O Si O O O O O O O Si O O O Si Si O O Si Si O O Si Si O O Si O Si Si O Si Si Si Si Si O Si Si O Si O Si O O O O O Si O O O O O O Si O O O O O O O Si O O Si O O O O O O Hf Hf Hf O O O Hf O O O O O Hf O O O Hf Hf Hf O O O Hf O O O O O Hf O O O O O O O Hf O O O O Hf O Hf O O Hf Hf O O O Hf O O O O O Hf O Hf Hf Hf Hf O Hf O O O Hf O Hf O Al Sm Sm Sm O Sm O Sm O O O Al Sm O O O O O O", "tags": "10100010110100101111011010000011100011111111101011110000100000100001011122112221211122111112122221211212212122121111121221112222222111121112222111111111111111111111", "positions_angstrom": [[8.327, 9.006, 9.882], [10.096, 2.97, 6.007], [1.745, 8.186, 12.701], [10.276, 7.886, 8.13], [8.275, 9.634, 7.487], [0.673, 5.413, 7.249], [8.433, 5.007, 10.243], [6.567, 9.819, 5.342], [1.348, 6.345, 9.616], [9.167, 2.497, 10.924], [7.968, 6.648, 6.356], [7.019, 2.984, 12.454], [10.433, 0.871, 7.552], [6.603, 4.826, 8.348], [6.229, 4.391, 12.616], [10.237, 1.318, 5.997], [4.744, 5.582, 18.175], [0.371, 4.387, 10.835], [6.201, 2.031, 16.436], [1.379, 5.651, 11.046], [8.426, 7.992, 5.5], [0.652, 9.357, 12.595], [3.354, 3.767, 12.267], [3.906, 7.888, 7.906], [3.128, 8.679, 11.87], [9.047, 0.356, 5.373], [1.273, 0.52, 8.383], [5.052, 3.951, 6.527], [8.095, 9.594, 5.874], [8.754, 8.41, 8.439], [5.994, 4.834, 11.061], [4.125, 9.271, 10.727], [3.466, 1.808, 9.788], [2.573, 0.771, 5.843], [4.541, 2.48, 6.977], [5.128, 10.182, 6.007], [3.845, 0.288, 10.24], [8.589, 2.605, 12.51], [7.104, 8.403, 10.896], [6.95, 5.417, 13.723], [6.912, 5.42, 9.866], [4.706, 4.169, 13.135], [10.313, 1.965, 16.432], [3.669, 2.671, 11.125], [2.825, 5.088, 11.478], [2.347, 10.496, 7.278], [7.201, 2.08, 15.161], [4.578, 6.407, 7.757], [9.566, 3.867, 10.042], [3.074, 4.651, 15.777], [6.734, 7.01, 10.196], [5.358, 0.637, 16.271], [7.896, 7.128, 7.925], [5.435, 1.147, 6.689], [3.135, 2.264, 6.181], [9.962, 4.317, 6.969], [4.651, 1.874, 18.472], [4.354, 2.448, 8.584], [2.32, 7.533, 7.667], [6.473, 6.124, 5.999], [8.878, 5.3, 6.246], [1.109, 0.936, 5.162], [4.055, 8.338, 9.426], [0.96, 6.769, 8.143], [9.624, 3.639, 8.416], [4.681, 8.892, 6.892], [5.628, 5.337, 7.15], [1.959, 1.806, 9.162], [3.78, 10.468, 5.083], [1.006, 6.844, 12.059], [8.794, 1.062, 13.054], [0.696, 10.134, 9.612], [5.769, 5.604, 21.906], [7.024, 2.102, 23.488], [8.664, 3.856, 18.246], [6.019, 2.109, 19.805], [8.492, 5.606, 22.093], [5.77, 2.102, 21.905], [5.732, 0.353, 23.862], [2.081, 6.45, 15.742], [5.73, 7.358, 23.862], [7.674, 5.029, 16.741], [9.824, 0.376, 20.169], [2.136, 1.896, 18.243], [0.477, 3.854, 23.854], [9.608, 7.354, 22.38], [1.863, 0.382, 20.269], [7.05, 7.213, 19.315], [7.095, 3.963, 19.517], [3.244, 0.334, 18.83], [5.754, 9.197, 16.42], [7.026, 9.1, 23.488], [4.741, 9.229, 18.242], [3.244, 2.105, 22.102], [5.773, 9.099, 21.904], [9.607, 3.854, 22.38], [0.478, 0.353, 23.855], [9.658, 5.57, 18.296], [8.494, 9.103, 22.094], [7.269, 1.964, 17.81], [9.303, 3.726, 13.399], [4.356, 7.357, 22.392], [9.857, 7.387, 20.288], [8.174, 7.352, 23.91], [2.919, 3.854, 23.914], [4.713, 7.393, 20.291], [5.731, 3.856, 23.863], [9.771, 3.69, 20.128], [8.172, 3.854, 23.906], [1.769, 9.103, 23.487], [4.67, 3.828, 20.259], [0.477, 7.354, 23.855], [0.659, 5.012, 15.016], [5.295, 3.354, 16.494], [5.868, 5.604, 19.828], [2.086, 9.285, 18.267], [0.83, 2.191, 19.809], [0.52, 5.598, 21.898], [1.844, 7.342, 20.057], [1.77, 5.602, 23.486], [7.026, 5.604, 23.487], [1.635, 6.272, 17.665], [4.673, 0.238, 20.336], [7.23, 9.368, 17.767], [9.607, 0.355, 22.382], [3.242, 9.106, 22.102], [2.918, 0.355, 23.917], [3.243, 5.606, 22.1], [0.517, 2.102, 21.9], [8.173, 0.353, 23.909], [4.358, 0.355, 22.393], [7.19, 0.325, 19.889], [8.67, 0.25, 18.461], [0.668, 9.049, 19.784], [6.078, 9.043, 19.786], [4.359, 3.856, 22.39], [9.774, 9.1, 18.221], [9.104, 4.856, 15.055], [1.791, 4.044, 19.624], [0.519, 9.099, 21.9], [8.49, 2.103, 22.093], [1.771, 2.104, 23.486], [2.916, 7.354, 23.915], [0.63, 5.767, 19.712], [8.044, 8.514, 12.186], [1.819, 3.648, 14.913], [5.417, 5.466, 15.993], [7.702, 7.682, 14.134], [3.46, 3.673, 18.121], [7.241, 9.682, 14.894], [3.344, 7.451, 18.478], [6.582, 7.388, 15.999], [8.484, 7.305, 17.566], [9.234, 6.851, 15.313], [10.04, 1.926, 18.112], [2.294, 3.237, 13.322], [8.14, 0.683, 14.722], [9.857, 10.214, 11.289], [9.422, 0.677, 16.003], [9.466, 3.352, 16.326], [3.91, 7.327, 16.213], [1.212, 2.226, 15.741], [2.072, 7.752, 14.211], [5.728, 9.217, 11.162]]}, "structure_after_r2SCAN": {"cell_angstrom": [10.5, 10.5, 29.0], "elements": "O O Si O O O O O O O Si O O O Si Si O O Si Si O O Si Si O O Si O Si Si O Si Si Si Si Si O Si Si O Si O Si O O O O O Si O O O O O O Si O O O O O O O Si O O Si O O O O O O Hf Hf Hf O O O Hf O O O O O Hf O O O Hf Hf Hf O O O Hf O O O O O Hf O O O O O O O Hf O O O O Hf O Hf O O Hf Hf O O O Hf O O O O O Hf O Hf Hf Hf Hf O Hf O O O Hf O Hf O Al Sm Sm Sm O Sm O Sm O O O Al Sm O O O O O O", "tags": "10100010110100101111011010000011100011111111101011110000100000100001011122112221211122111112122221211212212122121111121221112222222111121112222111111111111111111111", "positions_angstrom": [[8.27, 9.002, 9.851], [10.096, 2.97, 6.007], [1.764, 8.122, 12.714], [10.276, 7.886, 8.13], [8.275, 9.634, 7.487], [0.673, 5.413, 7.249], [8.381, 4.96, 10.27], [6.567, 9.819, 5.342], [1.415, 6.234, 9.567], [9.113, 2.44, 10.859], [7.968, 6.648, 6.356], [6.91, 2.83, 12.337], [10.433, 0.871, 7.552], [6.603, 4.826, 8.348], [6.151, 4.251, 12.53], [10.237, 1.318, 5.997], [4.86, 5.22, 18.098], [0.294, 4.39, 10.865], [6.254, 1.711, 16.38], [1.312, 5.648, 11.045], [8.426, 7.992, 5.5], [0.767, 9.381, 12.768], [3.282, 3.681, 12.267], [3.906, 7.888, 7.906], [3.146, 8.623, 11.875], [9.047, 0.356, 5.373], [1.273, 0.52, 8.383], [5.052, 3.951, 6.527], [8.095, 9.594, 5.874], [8.754, 8.41, 8.439], [5.907, 4.768, 11.007], [4.125, 9.261, 10.741], [3.463, 1.796, 9.772], [2.573, 0.771, 5.843], [4.541, 2.48, 6.977], [5.128, 10.182, 6.007], [3.843, 0.294, 10.284], [8.48, 2.463, 12.42], [7.1, 8.381, 10.895], [6.898, 5.237, 13.618], [6.873, 5.389, 9.874], [4.647, 4.066, 13.123], [10.397, 1.576, 16.367], [3.675, 2.748, 11.029], [2.683, 5.075, 11.671], [2.347, 10.496, 7.278], [7.256, 1.832, 15.108], [4.578, 6.407, 7.757], [9.522, 3.834, 10.041], [3.081, 4.286, 15.676], [6.72, 6.973, 10.226], [5.418, 0.33, 16.184], [7.896, 7.128, 7.925], [5.435, 1.147, 6.689], [3.135, 2.264, 6.181], [9.962, 4.317, 6.969], [4.692, 1.47, 18.429], [4.354, 2.448, 8.584], [2.32, 7.533, 7.667], [6.473, 6.124, 5.999], [8.878, 5.3, 6.246], [1.109, 0.936, 5.162], [4.061, 8.362, 9.415], [0.96, 6.769, 8.143], [9.624, 3.639, 8.416], [4.681, 8.892, 6.892], [5.628, 5.337, 7.15], [1.953, 1.8, 9.16], [3.78, 10.468, 5.083], [0.886, 6.952, 11.899], [8.708, 0.925, 12.947], [0.761, 10.062, 9.573], [5.788, 5.199, 21.864], [7.042, 1.697, 23.445], [8.701, 3.435, 18.204], [6.03, 1.763, 19.77], [8.511, 5.201, 22.051], [5.788, 1.698, 21.863], [5.75, -0.052, 23.82], [2.048, 6.08, 15.643], [5.749, 6.954, 23.82], [7.748, 4.646, 16.658], [9.853, 0.008, 20.154], [2.136, 1.481, 18.22], [0.496, 3.45, 23.812], [9.627, 6.95, 22.338], [1.9, -0.025, 20.247], [7.062, 6.869, 19.316], [7.115, 3.589, 19.439], [3.269, -0.055, 18.792], [5.88, 8.927, 16.374], [7.044, 8.696, 23.445], [4.802, 8.887, 18.156], [3.263, 1.7, 22.06], [5.791, 8.694, 21.862], [9.625, 3.449, 22.337], [0.496, -0.051, 23.813], [9.71, 5.121, 18.272], [8.512, 8.698, 22.052], [7.32, 1.597, 17.741], [9.209, 3.543, 13.331], [4.375, 6.952, 22.35], [9.861, 6.999, 20.2], [8.192, 6.948, 23.868], [2.937, 3.45, 23.872], [4.737, 7.005, 20.256], [5.749, 3.452, 23.82], [9.75, 3.217, 20.07], [8.19, 3.45, 23.864], [1.787, 8.698, 23.445], [4.699, 3.448, 20.211], [0.495, 6.949, 23.813], [0.699, 4.611, 14.91], [5.314, 2.995, 16.459], [5.907, 5.238, 19.785], [2.096, 8.924, 18.213], [0.844, 1.779, 19.781], [0.538, 5.194, 21.856], [1.857, 6.949, 20.002], [1.789, 5.197, 23.444], [7.044, 5.2, 23.445], [1.622, 5.844, 17.57], [4.685, -0.178, 20.296], [7.292, 9.05, 17.745], [9.626, -0.05, 22.339], [3.26, 8.702, 22.06], [2.936, -0.05, 23.875], [3.261, 5.201, 22.058], [0.535, 1.697, 21.858], [8.192, -0.052, 23.867], [4.376, -0.05, 22.351], [7.208, -0.03, 19.875], [8.698, -0.097, 18.472], [0.711, 8.674, 19.743], [6.09, 8.689, 19.764], [4.377, 3.452, 22.348], [9.845, 8.803, 18.18], [9.164, 4.51, 15.076], [1.775, 3.644, 19.627], [0.537, 8.695, 21.858], [8.508, 1.699, 22.051], [1.789, 1.699, 23.444], [2.935, 6.95, 23.873], [0.661, 5.374, 19.682], [8.102, 8.472, 12.137], [1.855, 3.268, 14.846], [5.436, 5.123, 15.788], [7.867, 7.396, 14.063], [3.454, 3.321, 18.015], [7.318, 9.43, 14.844], [3.4, 7.055, 18.374], [6.655, 7.102, 15.938], [8.573, 6.95, 17.587], [9.393, 6.497, 15.316], [10.082, 1.492, 18.033], [2.284, 2.919, 13.228], [8.175, 0.446, 14.63], [9.913, 10.111, 11.331], [9.516, 0.351, 15.805], [9.583, 2.981, 16.288], [3.873, 6.883, 16.075], [1.315, 1.852, 15.707], [2.065, 7.438, 14.125], [5.729, 9.196, 11.175]]}, "notes_on_the_results": {"known_limit": "Where our DFT code holds a lanthanide's 4f shell in the core, it uses pslibrary's PAW files with an added f projector. That projector was set by agreement with VASP, so a repeat in VASP isn't wholly independent. "}, "run_times": ["melt and quench of 2 cells with the learned potential PET-MAD, 64 runs (164 atoms): 2,030 to 4,439 s each on 4 vCPUs (AMD EPYC, Intel Xeon).", "r²SCAN relaxation in our DFT code, 128 runs (164 atoms): 111 to 1,265 s each on 16 vCPUs (AMD EPYC, Intel Xeon).", "HSE06 single point in our DFT code, 4 runs (164 atoms): 467 to 897 s each on 16 vCPUs (AMD EPYC, Intel Xeon)."]}